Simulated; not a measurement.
{"formula": "Ag3CuF8", "space_group": "R-3m", "property": "lattice thermal conductivity", "of": {"temperature_K": 600}, "method": {"name": "the phonons' Boltzmann equation with three-phonon, four-phonon and isotope scattering but none by electrons or spins, and wave-like tunnelling between branches, on forces from r²SCAN", "program": "The DFT code, phono3py 4.13 and FourPhonon 1.3, with our own scripts for the force constants", "known_error": "In our tests near 300 K, some in PBEsol, crystals that were too anharmonic for this method or had imaginary modes came out at 0.3 to 4 times the measured value."}, "notes": ["The crystal is taken as perfectly ordered, and any mixing of its elements on one kind of site, as in a solid solution, would usually lower the conductivity, and greatly if their masses differ widely.", "The forces are those of the antiferromagnetic state that was calculated, at 0 K. Heat that the spins carry is left out, and so is their scattering of phonons. That scattering would lower the lattice's part, above all where the spins are disordered. In r²SCAN the crystal has no gap, or one of under 0.1 eV. Heat that electrons carry, which is most of a good metal's, is left out, and so is their scattering of phonons. In our test, InAs, InSb and black phosphorus, whose calculated gaps are under 0.1 eV, came within 13% of their measured conductivities. Cu, TiC and θ-TaN came within 15% of the lattice's part in published calculations that have that scattering, but W was 4 times as high. Al was about 2 to 3.5 times as high as published even without it. TiN, HfN, TaC and NbC, which were checked for their high values, were 4 to 9 times as high as published lattice parts.", "An element's sites are numbered in the order in which the structure lists them.", "The supercells' electrons are smeared by 0.2 eV, which weakens any anomaly that comes from the Fermi surface.", "Wavevectors q are in the reciprocal axes of the conventional cell.", "The remaining notes are on the crystal's structure and ground state.", "Without a U, r²SCAN can turn an insulating oxide or halide with moments into a metal.", "r²SCAN can give a metal moments that are too large, or that the real one lacks, and can choose the wrong order."], "caution": "Some of these results are doubtful; see the notes after them.", "structure": {"cell": {"a": 7.429, "c": 9.521}, "sites": [["Ag", "9d", 0.5, 0, 0.5], ["Cu", "3b", 0, 0, 0.5], ["F", "6c", 0, 0, 0.1414], ["F", "18h", 0.123, 0.877, 0.6117]], "relaxed_in": "r²SCAN", "starting_structure": "a guess, made by putting other elements into another crystal's structure, and relaxing or resizing it with learned potentials"}, "values": {"conductivity_W_per_m_K": null}, "ground_state": {"method": "r²SCAN", "program": "dft", "energy_above_hull_meV_per_atom": 0, "magnetic_order": "antiferromagnetic"}, "notes_on_the_results": {"notes": ["The conductivity isn't settled, since in displacements as large as thermal motion's at 600 K the cubic forces are 33.2% of the harmonic ones, and we trust force constants of the lattice at rest only up to 30%. The fitted force constants give no imaginary phonon.", "Its phonons' widths are on average 10.4% of their frequencies, where we trust this perturbation theory only up to 8%. The solution itself came to 1.49 W/(m K), as a mean over directions. That and the figures below may be far off, and count as no values. In our tests, crystals that were too anharmonic mostly came out at 0.4 to 0.9 times their measured conductivities, but CuI at 4 times. The force constants were fitted to the forces in 46 randomly displaced supercells, without the long-range forces of Born charges, which need a gap.", "By direction, the solution came to 1.34 W/(m K) in the plane of a and b, and 1.79 along c.", "The heat capacity is 3.18 MJ/(m³ K). In displacements as large as classical thermal motion's, the cubic forces are 33% of the harmonic ones. The strongest bonds set that figure, which says little of a loosely held atom. Over all the modes, most of which carry little heat, the phonons' widths are on average 10.4% of their frequencies. Four-phonon collisions make 25% of the scattering of those that carry the heat.", "Half of the heat is carried by phonons below 54 cm⁻¹, and nine tenths below 240, in a spectrum that reaches 476. Half is carried by free paths of over 3.5 nm, in modes that hold 1.6% of the heat capacity. Half is carried by phonons that are faster than 2.0 km/s, and half by those that live longer than 1.6 ps. These medians follow whichever modes still carry the heat, so more scattering can raise them.", "By frequency, in steps of 50 cm⁻¹ from zero, the shares of the heat are 47, 23, 9, 7, 5, 3 and 2%, with 4% above 350. By branch, counted from the lowest at each wavevector, the first 6 carry 20, 25, 19, 3, 1 and 1%, and the other 30 together 30%.", "These are the 8 modes with the largest shares of the heat on this mesh of 735 wavevectors, each with its number of equivalent wavevectors, its frequency, speed and lifetime, and their joint share: branch 3 at q = (1/7, 0, 0), ×6, 34 cm⁻¹, 4.4 km/s, 5.5 ps, 4.8%; branch 3 at q = (1/7, 0, 1/5), ×6, 48 cm⁻¹, 4.5 km/s, 3.9 ps, 3.1%; branch 1 at q = (1/7, 0, 0), ×6, 14 cm⁻¹, 2.0 km/s, 17 ps, 2.9%; branch 2 at q = (1/7, 0, 0), ×6, 15 cm⁻¹, 2.1 km/s, 14 ps, 2.8%; branch 3 at q = (0, 1/7, 1/5), ×6, 46 cm⁻¹, 4.5 km/s, 3.5 ps, 2.6%; branch 3 at q = (0, 0, 1/5), ×2, 39 cm⁻¹, 5.5 km/s, 5.5 ps, 2.5%; branch 1 at q = (0, 1/7, 1/5), ×6, 22 cm⁻¹, 2.1 km/s, 11 ps, 1.8%; branch 2 at q = (1/7, 1/7, 1/5), ×12, 36 cm⁻¹, 2.6 km/s, 3.7 ps, 1.7%. The modes nearest Γ also stand for the longer waves that the mesh misses, so their shares, and those of the lowest frequencies, depend on the mesh. The four-phonon rates are sampled at random, so the lifetime and share of a mode that is scattered mostly that way can be far off.", "It would be 23% higher without four-phonon scattering, the same with one isotope of each element, and 1% lower by relaxation times, which treat every collision as resisting the flow. Tunnelling between modes gives 40% of it, or 0.59 W/(m K), which is left out of the shares of the heat above. Our own correction for the longest sound waves, which phono3py's mesh samples poorly, gives 7% of the conductivity. In grains of 100 nm, whose walls scatter every phonon, it is 1.41 W/(m K), or 95% as much. That includes 0.59 W/(m K) of tunnelling, which was calculated again with the walls' scattering added to the modes' widths. Of the heat in those grains, tunnelling aside, half is carried below 57 cm⁻¹ and nine tenths below 249, and the lowest three branches carry 60%. With tunnelling, the conductivity within such a grain is 1.27 W/(m K) along a, 1.27 along b and 1.70 along c. Tunnelling isn't calculated again for the mean values without four-phonon scattering and with one isotope of each element, but is held at 0.59 W/(m K).", "By the fitted force constants, the lowest optical mode at Γ is 50 cm⁻¹, moving the atoms mostly perpendicular to c, with 100% of its kinetic energy on F (100% on F2); and the lowest mode of the waves that double the cell, at q = (1/2, 0, 1/2), is 47 cm⁻¹, moving the atoms mostly perpendicular to c, with 56% of its kinetic energy on Ag, 31% on F (29% on F2) and 14% on Cu. A mode can be low because its atoms are heavy, so these shares needn't show which atom is held most loosely.", "At 600 K its phonons are strongly damped. Heat then also shifts their frequencies, which is left out, and can change the value by a third or more.", "A separate calculation of its harmonic spectrum, by frozen waves, found no imaginary mode at its own wavevectors."]}, "run_times": {"this_property": ["Drawing of randomly displaced supercells: 2 s on 4 vCPUs (Intel Xeon).", "r²SCAN single point, 50 runs (spin-polarised): from 69 s (72 atoms, 32 k-points) to 8.1 min (120 atoms, 30 k-points) on 16 vCPUs, summing to 2.2 h.", "phono3py and FourPhonon, phonon Boltzmann transport with three-phonon scattering and randomly sampled four-phonon processes, after a fit of force constants to given forces (12 atoms, 735 three-phonon q-points): 3.4 min on 16 vCPUs (AMD EPYC).", "Together these used 35 vCPU-hours."]}}